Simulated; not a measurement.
{"formula": "K2Zn(H2P2O7)2·2H2O", "space_group": "P-1", "property": "point defect", "of": {"defect": "K vacancy"}, "method": {"name": "r²SCAN supercell at one k-point, searched from several starting structures in PBEsol, corrected for its size, and set against HSE06's band edges", "program": "VASP 6.6.1, with our DFT code for the band edges and the permittivity, and pydefect 0.10.1 for the correction", "known_error": "This sort of defect wasn't checked systematically, but donors' levels deeper than 0.1 eV were 0.4 eV from measured ones on average, and anion vacancies' 0.6 eV, and localised holes were up to 0.8 eV too deep; formation energies were 0.5 eV off for Schottky and Frenkel pairs, nearly all in halides, and a like calculation of neutral oxygen vacancies was 0.8 eV off."}, "notes": ["Charges from +1 to −1 were calculated, in a supercell of 93 atoms whose images lie 9.6 Å apart. There, at one mean-value k-point, away from Γ, VASP relaxed five defect structures with PBEsol, and then, with r²SCAN, the best at each charge that the defect held. A relaxation stops, often at its first step in the second functional, once it is predicted to gain under 4 meV more in the first or 8 meV in the second, and that gain is counted. One that runs out of steps may have up to 50 meV left. The size correction (after Kumagai and Oba) uses a static permittivity of 5.1 to 6.6 by axis.", "The remaining notes are on the crystal's structure and ground state.", "The gap in r²SCAN is typically 20 to 30% too narrow, by our tests."], "caution": "Some of these results are doubtful; see the notes after them.", "structure": {"cell": {"a": 6.835, "b": 7.364, "c": 7.549, "alpha": 80.39, "beta": 72.46, "gamma": 82.96}, "sites": [["K", "2i", 0.3898, 0.7611, 0.2008], ["Zn", "1a", 0, 0, 0], ["H", "2i", 0.113, 0.3133, 0.7837], ["H", "2i", 0.1278, 0.1747, 0.642], ["H", "2i", 0.2508, 0.4529, 0.0315], ["H", "2i", 0.4477, 0.2259, 0.4266], ["P", "2i", 0.179, 0.2232, 0.2539], ["P", "2i", 0.2502, 0.6873, 0.7409], ["O", "2i", 0.0487, 0.2084, 0.7657], ["O", "2i", 0.0626, 0.7345, 0.6484], ["O", "2i", 0.2079, 0.1046, 0.1027], ["O", "2i", 0.2432, 0.8242, 0.8697], ["O", "2i", 0.2417, 0.488, 0.8317], ["O", "2i", 0.2661, 0.1433, 0.413], ["O", "2i", 0.2671, 0.4153, 0.1639], ["O", "2i", 0.4343, 0.7099, 0.5591]], "relaxed_in": "r²SCAN", "starting_structure": "a measured one from the Crystallography Open Database"}, "values": {"host_band_gap_eV": 7.13, "stable_charges": [0, -1], "further_charges_may_be_stable": true, "transition_levels": [{"charges": "0/-1", "above_valence_band_eV": 2.07, "below_conduction_band_eV": 5.06, "kind": "hole localised at the defect"}], "formation_energy_with_fermi_level_at_valence_band_top_eV": {"0": 1.6, "-1": 3.67}, "formation_energy_with_fermi_level_in_mid_gap_eV": 0.1, "growth_for_these_energies": {"favours_the_defect": "most", "chemical_potentials_from_elements_at_0_K_eV": {"K": -3.83}, "in_equilibrium_with": ["O₂ gas at 1000 K and 1 bar", "solid K(H₃PO₄)(H₂PO₄) from the Materials Project", "solid KZn₂(HPO₄)(PO₄) from the Materials Project", "solid Zn₂P₂O₇ from the Materials Project", "solid Zn(H₂PO₄)₂·2H₂O from the Materials Project"]}, "opposite_growth": {"chemical_potentials_from_elements_at_0_K_eV": {"K": -3.42}, "in_equilibrium_with": ["H₂ gas at 1000 K and 1 bar", "solid K(H₃PO₄)(H₂PO₄) from the Materials Project", "solid KH₂PO₄ from the Materials Project"], "adds_to_formation_energy_eV": 0.41}, "unpaired_electrons": {"0": 1, "-1": 0}, "capture_of_a_carrier": {"charge_before": 0, "captures": "electron", "zero_phonon_line_eV": 5.07, "relaxation_energy_eV": 1.76, "mean_phonon_energy_meV": 104, "huang_rhys_factor": 16.9, "classical_barrier_to_nonradiative_capture_eV": 1.55, "emission_peak_if_radiative_eV": 3.3, "emission_width_at_300_K_eV": 1.03}}, "ground_state": {"method": "r²SCAN", "program": "our DFT code", "energy_above_hull_meV_per_atom": 0, "magnetic_order": "none"}, "notes_on_the_results": {"notes": ["Aligned by the mean electrostatic potential, HSE06's valence-band top lies 0.93 eV below r²SCAN's, and its conduction-band bottom 0.36 eV above r²SCAN's, whose gap is 5.84 eV with the supercell's settings. Unless it is said below, a deep level stays put while those edges move, so its depth changes by that edge's shift.", "At the level (0/−1) the hole is localised on a single O (one with 1 P and 1 Zn neighbours). Its energy is taken from the orbital that it empties, in the distorted cell with that orbital filled, since r²SCAN would spread it out, and moves with the valence-band top from r²SCAN to HSE06. It isn't known whether the defect can turn positive, since no starting structure put a second hole into the first one's distortion.", "At a charge of −1, its 9 nearest O (at first 2.77 to 3.36 Å away) move about 0.05 Å outwards, and its 3 nearest H (at first 2.99 to 3.34 Å away) move about 0.1 Å inwards. At a charge of 0 the defect has the localised hole. 71% of its orbital is on one O, with 26% in all on two more O nearby. The first O's bond to P, of 1.49 Å, lengthens by 0.08 Å, and its bond to Zn, of 2.04 Å, lengthens by 0.28 Å. Another bond of 1.47 Å, between one H and one O, shortens by 0.41 Å. Farther out, one H at 2.61 Å moves most, by 0.40 Å.", "At a charge of 0 the defect can capture an electron from the conduction-band bottom, which frees 5.07 eV. The atoms then move, by 3.1 amu^½ Å in mass-weighted distance, and give 1.76 eV to phonons, so the emission peaks at 3.30 eV. Of that relaxation, 0.50 eV is the correction for the cell's size, mostly for the ions' polarisation beyond it. The motion and its forces are only those within the cell. By the forces that set off that motion, the phonons' mean energy is 104 meV, and so the Huang–Rhys factor is 17. That makes the band 1.01 eV wide at half its height in the cold, and 1.03 eV at 300 K. The two states' parabolas cross 1.5 eV up, which is the classical barrier to capture without light. Any error in HSE06's gap passes into these energies. Stiff modes rule the phonons' mean energy, so the Huang–Rhys factor is a lower bound. The electron is taken from its band's edge, though by this method it first traps itself in this crystal, by 0.42 eV, which would lower the zero-phonon line by as much. In our tests in GaN, this method's emission peaks were 0.15 to 0.9 eV too low.", "By this method a hole also traps itself in the perfect crystal, by 1.34 eV, so no more than the rest of its depth binds it to the defect.", "H₂ and O₂ are taken as no richer than at 1000 K and 1 bar, and all else is at 0 K. With the Fermi level less than 3.46 eV below the conduction-band bottom its energy is below zero, so it would form until it had pushed the Fermi level back.", "HSE06 often makes so wide a gap too narrow, by a few tenths of an eV or, in the widest, by over 2 eV, so levels may lie further from one edge or both than is given, and one just inside the true gap may be missed. The edges' error also passes into the formation energies of charged states, and of those with a shallow or localised carrier."]}, "run_times": {"this_property": ["Our DFT code, r²SCAN single point (31 atoms, 36 k-points): 9 s on 16 vCPUs (AMD EPYC).", "Our DFT code, HSE06 single point with band energies (31 atoms, 3×3×3 k-mesh, bands at 1 k-point): 2.9 min on 16 vCPUs (AMD EPYC).", "Our DFT code, r²SCAN single point with band energies (31 atoms, 60 k-points, bands at 4 k-points): 11 s on 16 vCPUs (AMD EPYC).", "Our DFT code, r²SCAN DFPT Γ-point phonons, permittivity and Born charges with their ground state (31 atoms, 36 k-points, further k-points of its own for the field's response): 97 s on 16 vCPUs (AMD EPYC).", "pydefect, finite-size charge corrections, 14 runs: 2 to 4 s each on 4 vCPUs (AMD EPYC), summing to 40 s.", "Its runs, timed or not, include those on the perfect crystal, and any on an element, but not those behind its hull of competing phases."]}}